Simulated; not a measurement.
{"material": "Yb₃Ge₅ on AlN(0001)", "family": "contacts to nitride semiconductors", "design": {"semiconductor": "AlN", "face": "(0001)", "contact": "Yb3Ge5"}, "name": "Yb₃Ge₅ on AlN(0001)", "semiconductor": "AlN", "semiconductor_face": "(0001)", "contact": "Yb3Ge5", "contact_structure": "AlB₂ type with ordered vacancies", "contact_space_group": "P-62m", "spin": "none, so any magnetic order is left out", "terminating_element": null, "segregated_element": null, "method": "Periodic cells of alternating semiconductor and contact, each with two interfaces and its own orientation of the contact, which takes the strain. The learned potential PET-MAD chose each cell's endings and arrangement. Our DFT code then relaxed all but the semiconductor's middle in r²SCAN (PAW, 480 eV). A barrier joins r²SCAN's Fermi level to the bulk's HSE06 band edges through the electrostatic potential in that middle, with spin–orbit coupling in the valence edge. It is the named face's, and the interface energy is the mean of that face's and the opposite one's. The interface energy is against the bulk semiconductor and the strained contact, whose strain energy is r²SCAN's, at the chemical potentials given, which are in the middle of any range that is left free, and against the pure element for any added atoms. What any stress in that crystal adds to their difference is taken out. The comparison with measurements doesn't test that strain energy. The interface energy with no reservoir has each cell at the potentials that favour it least, of those that the two crystals allow. A relaxation has settled once its forces are under 0.12 eV/Å and the next step promises under 0.03 eV, or once they are under 0.35 eV/Å and two steps have gained under 0.03 eV.", "check_against_measurements": {"summary": "This method failed its comparison with measurements on such contacts. Against published electron barriers of 13 contacts on GaN and AlN, it was 1.16 eV off (root mean square), though studies of n-type and p-type layers differ by more than that among themselves. Within one study, the difference between two contacts was 1.00 eV off, which is worse than the 0.42 eV of predicting none. AlGaN₂, BN, most compounds and interface energies are unchecked. That comparison came before the search was made to favour stoichiometric faces, and a rerun of most of its cases was still worse than predicting none. The calculated gaps of GaN and AlN are 3.15 and 5.61 eV, against a measured 3.43 (Liu et al., MRS Proceedings) and 6.02 (Physical Review B 82, 075208, 2010). So these values are this method's, and aren't known to be a real contact's.", "properties": {}}, "notes": ["on this polar face the barrier is rough, as the potential's slope in the semiconductor's middle is followed in a straight line to the face", "every interface is clean and at 0 K; the search lets the outer 3 to 4 Å of each crystal mix, which for a reactive metal can take up most or all of the contact, as that may be only 11 Å thick", "the search is short and can miss the lowest arrangement, and the barriers have no image lowering or band bending", "the k-mesh is shifted to leave out the zone's centre, so states at a band's very edge aren't sampled; a negative barrier means that the Fermi level lies in the band, and its size is rough", "VASP supplied the band edges' small steps from the k-mesh to the true extrema, and the spin–orbit shift", "in choosing the cells, any more or less N than a stoichiometric face has was priced at whichever end of the semiconductor's range of chemical potentials favours it least", "the search could add or remove outer atoms, so the element that meets the contact needn't be the one that usually ends this face"], "caution": "Some of these results are doubtful; see the notes after them.", "electron_barrier_eV": 2.12, "hole_barrier_eV": 3.49, "hse06_band_gap_eV": 5.61, "interface_energy_J_per_m2": 1.64, "interface_energy_with_no_reservoir_J_per_m2": 1.83, "values_are": "means over the cells", "cells_without_a_result": 0, "barrier_standard_error_eV": 0.19, "barrier_standard_error_is": "from the 0.27 eV by which such a contact's cells usually scatter", "chemical_potentials_against_the_elements_eV": {"Al": -1.63, "N": -1.63, "Yb": -0.88, "Ge": -0.53}, "cells": [{"contact_face": "(11-21)", "contact_strains_percent": [4.4, -0.6], "area_angstrom2": 66.8, "formula": "Al72Ge23N72Yb16", "electron_barrier_eV": 1.99, "hole_barrier_eV": 3.62, "interface_energy_J_per_m2": 1.63, "rough_electron_barrier_at_the_opposite_face_eV": 2.51, "k_mesh": [4, 4, 1], "largest_force_eV_per_angstrom": 0.1, "relaxation_settled": true, "thickest_mixed_layer_angstrom": 0.0, "contact_atoms": 39, "contact_atoms_over_3.6_angstrom_from_the_semiconductors": 25, "structure_from_the_learned_potential": {"lattice_angstrom": [[-1.553, 8.069, 0.0], [-7.765, -2.69, 0.0], [-0.335, 3.586, 36.746]], "species": ["Ge", "Ge", "Yb", "Yb", "Yb", "Ge", "Ge", "Ge", "Ge", "Yb", "Yb", "Ge", "Yb", "Yb", "N", "N", "N", "N", "N", "N", "N", "N", "Al", "Al", "Al", "Al", "Al", "Al", "Al", "Al", "N", "N", "N", "N", "N", "N", "N", "N", "Al", "Al", "Al", "Al", "Al", "Al", "Al", "Al", "N", "N", "N", "N", "N", "N", "N", "N", "Al", "Al", "Al", "Al", "Al", "Al", "Al", "Al", "N", "N", "N", "N", "N", "N", "N", "N", "Al", "Al", "Al", "Al", "Al", "Al", "Al", "Al", "N", "N", "N", "N", "N", "N", "N", "N", "Al", "Al", "Al", "Al", "Al", "Al", "Al", "Al", "N", "N", "N", "N", "N", "N", "N", "N", "Al", "Al", "Al", "Al", "Al", "Al", "Al", "Al", "N", "N", "N", "N", "N", "N", "N", "N", "Al", "Al", "Al", "Al", "Al", "Al", "Al", "Al", "N", "N", "N", "N", "N", "N", "N", "N", "Al", "Al", "Al", "Al", "Al", "Al", "Al", "Al", "N", "N", "N", "N", "N", "N", "N", "N", "Al", "Al", "Al", "Al", "Al", "Al", "Al", "Al", "Ge", "Ge", "Ge", "Ge", "Ge", "Yb", "Yb", "Yb", "Ge", "Yb", "Yb", "Yb", "Ge", "Ge", "Ge", "Ge", "Ge", "Ge", "Ge", "Yb", "Yb", "Yb", "Ge", "Ge", "Ge"], "cartesian_positions_angstrom": [[-1.884, 3.776, -15.659], [-4.035, 0.064, -15.58], [-4.597, 5.192, -15.521], [-6.682, 1.542, -15.258], [-0.99, 0.75, -15.124], [-3.758, 2.45, -14.647], [-1.656, 5.97, -14.248], [-5.282, -1.532, -13.918], [-6.896, -0.184, -12.417], [-1.867, 3.656, -12.363], [-6.808, 3.752, -12.3], [-0.209, 0.278, -12.154], [-4.187, 6.345, -12.2], [-4.328, 1.061, -12.143], [-6.208, -0.006, -10.41], [-6.185, 5.318, -10.364], [-4.656, 2.643, -10.364], [-3.11, -0.038, -10.33], [-3.088, 5.368, -10.31], [-7.78, 2.722, -10.275], [-0.023, 0.04, -10.229], [-1.572, 2.743, -10.159], [-4.663, -0.977, -9.724], [-4.633, 4.425, -9.706], [-6.239, 1.814, -9.698], [-7.795, -0.832, -9.655], [-7.752, 4.496, -9.632], [-3.076, 1.792, -9.624], [-3.115, 7.159, -9.615], [-1.54, 4.544, -9.591], [-4.668, -0.908, -7.82], [-6.212, 1.779, -7.8], [-4.654, 4.468, -7.794], [-7.751, -0.893, -7.769], [-7.769, 4.495, -7.758], [-3.107, 7.175, -7.75], [-3.113, 1.781, -7.751], [-1.553, 4.504, -7.716], [-6.202, 5.376, -7.184], [-4.665, 2.682, -7.176], [-3.122, -0.008, -7.172], [-1.552, 2.694, -7.175], [-6.203, -0.004, -7.172], [-7.755, 2.693, -7.163], [-3.117, 5.375, -7.154], [-7.764, -2.681, -7.151], [-6.208, -0.001, -5.281], [-7.756, 2.692, -5.272], [-3.112, -0.006, -5.28], [-4.662, 2.688, -5.281], [-6.209, 5.381, -5.287], [-0.001, 0.0, -5.268], [-1.552, 2.686, -5.277], [-3.113, 5.379, -5.267], [-7.765, -0.895, -4.676], [-1.552, 4.482, -4.682], [-4.66, -0.9, -4.675], [-6.209, 1.792, -4.675], [-7.762, 4.484, -4.677], [-3.11, 7.172, -4.675], [-3.107, 1.791, -4.682], [-4.662, 4.48, -4.676], [-7.765, -0.897, -2.781], [-1.553, 4.483, -2.781], [-4.659, -0.897, -2.781], [-6.212, 1.793, -2.781], [-7.765, 4.483, -2.781], [-3.106, 7.173, -2.781], [-3.106, 1.793, -2.781], [-4.659, 4.483, -2.781], [-6.212, 0.0, -2.193], [-7.765, 2.69, -2.193], [-3.106, 0.0, -2.193], [-4.659, 2.69, -2.193], [-6.212, 5.38, -2.193], [0.0, 0.0, -2.193], [-1.553, 2.69, -2.193], [-3.106, 5.38, -2.193], [-6.212, 0.0, -0.294], [-7.765, 2.69, -0.294], [-3.106, 0.0, -0.294], [-4.659, 2.69, -0.294], [-6.212, 5.38, -0.294], [0.0, 0.0, -0.294], [-1.553, 2.69, -0.294], [-3.106, 5.38, -0.294], [-7.765, -0.897, 0.294], [-1.553, 4.483, 0.294], [-4.659, -0.897, 0.294], [-6.212, 1.793, 0.294], [-7.765, 4.483, 0.294], [-3.106, 7.173, 0.294], [-3.106, 1.793, 0.294], [-4.659, 4.483, 0.294], [-7.765, -0.897, 2.193], [-1.553, 4.483, 2.193], [-4.659, -0.897, 2.193], [-6.212, 1.793, 2.193], [-7.765, 4.483, 2.193], [-3.106, 7.173, 2.193], [-3.106, 1.793, 2.193], [-4.659, 4.483, 2.193], [-6.212, 0.0, 2.781], [-7.765, 2.69, 2.781], [-3.106, 0.0, 2.781], [-4.659, 2.69, 2.781], [-6.212, 5.38, 2.781], [0.0, 0.0, 2.781], [-1.553, 2.69, 2.781], [-3.106, 5.38, 2.781], [-6.2, -0.007, 4.693], [-7.766, 2.691, 4.697], [-3.111, -0.002, 4.689], [-4.658, 2.691, 4.696], [-6.212, 5.386, 4.689], [-0.0, -0.002, 4.697], [-1.555, 2.691, 4.697], [-3.111, 5.382, 4.701], [-7.757, -0.893, 5.244], [-1.558, 4.486, 5.253], [-4.649, -0.901, 5.284], [-6.211, 1.785, 5.246], [-7.755, 4.49, 5.256], [-3.115, 7.181, 5.257], [-3.108, 1.782, 5.256], [-4.671, 4.487, 5.258], [-6.215, 1.78, 7.154], [-7.753, -0.885, 7.153], [-4.681, 4.488, 7.178], [-3.12, 7.19, 7.177], [-1.564, 4.491, 7.191], [-3.106, 1.773, 7.178], [-7.746, 4.494, 7.178], [-4.637, -0.907, 7.235], [-7.76, -2.68, 7.689], [-4.664, 2.683, 7.692], [-3.137, 5.398, 7.692], [-1.553, 2.675, 7.688], [-7.75, 2.699, 7.69], [-6.202, -0.004, 7.741], [-6.212, 5.373, 7.815], [-3.098, 0.005, 7.814], [-7.758, -2.652, 9.571], [-4.688, 2.669, 9.575], [-3.134, 5.397, 9.62], [-1.551, 2.696, 9.624], [-6.205, -0.002, 9.671], [-7.768, 2.686, 9.626], [-6.208, 5.345, 9.843], [-3.071, 0.015, 9.844], [-1.581, 4.5, 9.978], [-3.131, 1.884, 10.282], [-4.597, 4.406, 10.263], [-7.854, 4.462, 10.287], [-3.003, 7.158, 10.262], [-4.668, -0.889, 10.385], [-7.772, -0.891, 10.176], [-6.219, 1.797, 10.184], [-3.523, 3.265, 12.52], [-1.476, 6.816, 12.526], [-5.121, -0.627, 12.915], [-5.53, 1.759, 12.745], [-7.396, -1.456, 12.735], [-6.22, 4.644, 13.292], [-2.468, 0.38, 13.268], [-0.753, 4.033, 13.448], [-3.989, 5.887, 15.248], [-5.247, -0.559, 16.032], [-3.239, 3.015, 15.996], [-1.108, 6.678, 16.025], [-2.212, 0.101, 16.362], [-5.868, 4.582, 16.413], [-0.361, 1.524, 15.33], [-6.169, 2.256, 15.35], [-0.278, 3.739, 16.587], [-5.544, -2.641, 18.42], [-3.57, 0.773, 18.305], [-4.06, 5.935, 18.741], [-0.413, 1.471, 18.798], [-6.108, 2.315, 18.793], [-1.024, 6.34, 19.148], [-2.924, 3.124, 19.14], [-6.415, 0.117, 21.188]]}, "structure_relaxed_in_r2scan": {"lattice_angstrom": [[-1.553, 8.069, 0.0], [-7.765, -2.69, 0.0], [-0.842, 3.984, 35.854]], "species": ["Ge", "Ge", "Yb", "Yb", "Yb", "Ge", "Ge", "Ge", "Ge", "Yb", "Yb", "Ge", "Yb", "Yb", "N", "N", "N", "N", "N", "N", "N", "N", "Al", "Al", "Al", "Al", "Al", "Al", "Al", "Al", "N", "N", "N", "N", "N", "N", "N", "N", "Al", "Al", "Al", "Al", "Al", "Al", "Al", "Al", "N", "N", "N", "N", "N", "N", "N", "N", "Al", "Al", "Al", "Al", "Al", "Al", "Al", "Al", "N", "N", "N", "N", "N", "N", "N", "N", "Al", "Al", "Al", "Al", "Al", "Al", "Al", "Al", "N", "N", "N", "N", "N", "N", "N", "N", "Al", "Al", "Al", "Al", "Al", "Al", "Al", "Al", "N", "N", "N", "N", "N", "N", "N", "N", "Al", "Al", "Al", "Al", "Al", "Al", "Al", "Al", "N", "N", "N", "N", "N", "N", "N", "N", "Al", "Al", "Al", "Al", "Al", "Al", "Al", "Al", "N", "N", "N", "N", "N", "N", "N", "N", "Al", "Al", "Al", "Al", "Al", "Al", "Al", "Al", "N", "N", "N", "N", "N", "N", "N", "N", "Al", "Al", "Al", "Al", "Al", "Al", "Al", "Al", "Ge", "Ge", "Ge", "Ge", "Ge", "Yb", "Yb", "Yb", "Ge", "Yb", "Yb", "Yb", "Ge", "Ge", "Ge", "Ge", "Ge", "Ge", "Ge", "Yb", "Yb", "Yb", "Ge", "Ge", "Ge"], "cartesian_positions_angstrom": [[-1.657, 3.489, -15.374], [-3.687, -0.123, -15.26], [-4.354, 5.006, -15.183], [-6.496, 1.29, -14.973], [-0.727, 0.499, -15.028], [-3.654, 2.285, -14.444], [-1.504, 5.793, -14.098], [-5.273, -1.64, -13.919], [-6.83, -0.259, -12.39], [-1.764, 3.46, -12.364], [-6.804, 3.786, -12.237], [-0.145, 0.187, -12.128], [-4.085, 6.414, -12.182], [-4.37, 1.028, -11.998], [-6.184, -0.01, -10.341], [-6.194, 5.302, -10.328], [-4.649, 2.622, -10.327], [-3.118, -0.039, -10.317], [-3.112, 5.399, -10.301], [-7.762, 2.737, -10.268], [-0.026, 0.043, -10.164], [-1.566, 2.757, -10.165], [-4.66, -0.993, -9.708], [-4.637, 4.426, -9.722], [-6.241, 1.809, -9.688], [-7.787, -0.83, -9.661], [-7.761, 4.5, -9.623], [-3.062, 1.799, -9.62], [-3.118, 7.173, -9.607], [-1.547, 4.564, -9.634], [-4.663, -0.912, -7.793], [-6.214, 1.783, -7.776], [-4.652, 4.466, -7.786], [-7.754, -0.884, -7.755], [-7.769, 4.495, -7.737], [-3.113, 7.177, -7.732], [-3.107, 1.781, -7.74], [-1.555, 4.51, -7.733], [-6.199, 5.371, -7.182], [-4.664, 2.684, -7.179], [-3.122, -0.008, -7.167], [-1.55, 2.705, -7.183], [-6.202, -0.004, -7.174], [-7.761, 2.694, -7.169], [-3.116, 5.374, -7.165], [-7.766, -2.674, -7.158], [-6.208, -0.0, -5.273], [-7.759, 2.691, -5.268], [-3.112, -0.003, -5.269], [-4.661, 2.689, -5.276], [-6.208, 5.38, -5.277], [-0.003, 0.003, -5.263], [-1.553, 2.692, -5.275], [-3.112, 5.38, -5.266], [-7.766, -0.892, -4.682], [-1.553, 4.485, -4.686], [-4.66, -0.9, -4.678], [-6.21, 1.792, -4.68], [-7.763, 4.485, -4.684], [-3.109, 7.173, -4.681], [-3.106, 1.794, -4.686], [-4.66, 4.48, -4.681], [-7.765, -0.897, -2.781], [-1.553, 4.483, -2.781], [-4.659, -0.897, -2.781], [-6.212, 1.793, -2.781], [-7.765, 4.483, -2.781], [-3.106, 7.173, -2.781], [-3.106, 1.793, -2.781], [-4.659, 4.483, -2.781], [-6.212, 0.0, -2.193], [-7.765, 2.69, -2.193], [-3.106, 0.0, -2.193], [-4.659, 2.69, -2.193], [-6.212, 5.38, -2.193], [0.0, 0.0, -2.193], [-1.553, 2.69, -2.193], [-3.106, 5.38, -2.193], [-6.212, 0.0, -0.294], [-7.765, 2.69, -0.294], [-3.106, 0.0, -0.294], [-4.659, 2.69, -0.294], [-6.212, 5.38, -0.294], [0.0, 0.0, -0.294], [-1.553, 2.69, -0.294], [-3.106, 5.38, -0.294], [-7.765, -0.897, 0.294], [-1.553, 4.483, 0.294], [-4.659, -0.897, 0.294], [-6.212, 1.793, 0.294], [-7.765, 4.483, 0.294], [-3.106, 7.173, 0.294], [-3.106, 1.793, 0.294], [-4.659, 4.483, 0.294], [-7.765, -0.897, 2.193], [-1.553, 4.483, 2.193], [-4.659, -0.897, 2.193], [-6.212, 1.793, 2.193], [-7.765, 4.483, 2.193], [-3.106, 7.173, 2.193], [-3.106, 1.793, 2.193], [-4.659, 4.483, 2.193], [-6.212, 0.0, 2.781], [-7.765, 2.69, 2.781], [-3.106, 0.0, 2.781], [-4.659, 2.69, 2.781], [-6.212, 5.38, 2.781], [0.0, 0.0, 2.781], [-1.553, 2.69, 2.781], [-3.106, 5.38, 2.781], [-6.202, -0.006, 4.684], [-7.766, 2.692, 4.678], [-3.111, -0.002, 4.686], [-4.658, 2.69, 4.688], [-6.213, 5.385, 4.686], [-0.0, -0.001, 4.688], [-1.555, 2.69, 4.678], [-3.111, 5.383, 4.683], [-7.762, -0.89, 5.257], [-1.557, 4.485, 5.257], [-4.653, -0.9, 5.297], [-6.216, 1.788, 5.257], [-7.758, 4.484, 5.27], [-3.114, 7.176, 5.269], [-3.104, 1.787, 5.27], [-4.666, 4.488, 5.268], [-6.224, 1.783, 7.148], [-7.762, -0.881, 7.148], [-4.673, 4.488, 7.171], [-3.117, 7.182, 7.172], [-1.563, 4.489, 7.151], [-3.102, 1.781, 7.179], [-7.753, 4.486, 7.179], [-4.646, -0.904, 7.234], [-7.764, -2.673, 7.71], [-4.674, 2.682, 7.709], [-3.112, 5.383, 7.736], [-1.549, 2.702, 7.741], [-7.773, 2.68, 7.742], [-6.218, 0.004, 7.762], [-6.21, 5.364, 7.822], [-3.092, 0.006, 7.822], [-7.764, -2.64, 9.576], [-4.703, 2.665, 9.574], [-3.122, 5.388, 9.62], [-1.545, 2.715, 9.638], [-6.225, 0.007, 9.671], [-7.782, 2.671, 9.639], [-6.214, 5.344, 9.808], [-3.076, 0.02, 9.812], [-1.593, 4.507, 10.314], [-3.128, 1.9, 10.26], [-4.592, 4.413, 10.269], [-7.865, 4.449, 10.263], [-3.011, 7.148, 10.267], [-4.683, -0.884, 10.328], [-7.784, -0.886, 10.234], [-6.23, 1.804, 10.235], [-3.458, 3.356, 12.447], [-1.533, 6.693, 12.448], [-5.15, -0.618, 12.814], [-5.528, 1.833, 12.894], [-7.46, -1.513, 12.887], [-6.314, 4.675, 13.125], [-2.552, 0.43, 13.098], [-0.77, 4.037, 13.4], [-4.086, 5.934, 14.859], [-5.552, -0.387, 15.648], [-3.599, 3.041, 15.538], [-1.318, 6.979, 15.558], [-2.48, 0.148, 16.01], [-6.063, 4.784, 16.055], [-0.736, 1.844, 15.285], [-6.626, 2.408, 15.318], [-1.058, 4.208, 16.88], [-5.794, -2.367, 18.009], [-3.917, 0.867, 17.88], [-4.277, 6.052, 18.233], [-0.745, 1.501, 18.303], [-6.305, 2.576, 18.373], [-1.238, 6.488, 18.526], [-3.148, 3.25, 18.491], [-6.645, 0.173, 20.426]]}}, {"contact_face": "(10-10)", "contact_strains_percent": [3.6, -1.8], "area_angstrom2": 58.5, "formula": "Al63Ge28N63Yb18", "electron_barrier_eV": 2.24, "hole_barrier_eV": 3.37, "interface_energy_J_per_m2": 1.65, "rough_electron_barrier_at_the_opposite_face_eV": 3.58, "k_mesh": [4, 4, 1], "largest_force_eV_per_angstrom": 0.216, "relaxation_settled": false, "thickest_mixed_layer_angstrom": 0.0, "contact_atoms": 46, "contact_atoms_over_3.6_angstrom_from_the_semiconductors": 35, "structure_from_the_learned_potential": {"lattice_angstrom": [[-1.553, 8.069, 0.0], [-6.212, -5.38, 0.0], [1.32, -1.22, 41.485]], "species": ["Ge", "Ge", "Ge", "Ge", "Yb", "Yb", "Yb", "Yb", "N", "N", "N", "N", "N", "N", "N", "Al", "Al", "Al", "Al", "Al", "Al", "Al", "N", "N", "N", "N", "N", "N", "N", "Al", "Al", "Al", "Al", "Al", "Al", "Al", "N", "N", "N", "N", "N", "N", "N", "Al", "Al", "Al", "Al", "Al", "Al", "Al", "N", "N", "N", "N", "N", "N", "N", "Al", "Al", "Al", "Al", "Al", "Al", "Al", "N", "N", "N", "N", "N", "N", "N", "Al", "Al", "Al", "Al", "Al", "Al", "Al", "N", "N", "N", "N", "N", "N", "N", "Al", "Al", "Al", "Al", "Al", "Al", "Al", "N", "N", "N", "N", "N", "N", "N", "Al", "Al", "Al", "Al", "Al", "Al", "Al", "N", "N", "N", "N", "N", "N", "N", "Al", "Al", "Al", "Al", "Al", "Al", "Al", "N", "N", "N", "N", "N", "N", "N", "Al", "Al", "Al", "Al", "Al", "Al", "Al", "Ge", "Ge", "Ge", "Ge", "Yb", "Yb", "Yb", "Yb", "Ge", "Ge", "Ge", "Ge", "Yb", "Yb", "Ge", "Ge", "Ge", "Ge", "Ge", "Ge", "Yb", "Yb", "Yb", "Yb", "Ge", "Ge", "Ge", "Ge", "Yb", "Yb", "Ge", "Ge", "Ge", "Ge", "Ge", "Ge", "Yb", "Yb"], "cartesian_positions_angstrom": [[-6.041, -3.97, -14.027], [-3.005, -1.241, -13.949], [-1.673, 3.439, -13.967], [-4.698, 0.771, -13.873], [-4.565, 3.786, -12.472], [-1.56, 6.337, -12.24], [-5.576, -1.648, -12.128], [-2.051, 1.024, -12.07], [-1.603, 8.021, -10.371], [-6.228, -0.028, -10.357], [-3.098, 5.364, -10.352], [-1.53, 2.638, -10.307], [-4.639, -2.676, -10.228], [-4.653, 2.74, -10.241], [-3.111, 0.043, -10.173], [-6.194, 1.798, -9.733], [-1.57, 4.433, -9.714], [-6.184, -3.642, -9.694], [-1.586, -0.933, -9.653], [-4.644, 4.526, -9.621], [-4.631, -0.852, -9.598], [-3.144, 1.843, -9.588], [-6.215, 1.789, -7.801], [-1.553, 4.473, -7.789], [-6.207, -3.607, -7.776], [-1.551, -0.913, -7.751], [-4.652, 4.496, -7.73], [-4.668, -0.888, -7.723], [-3.108, 1.809, -7.711], [-7.762, 2.678, -7.185], [-6.228, 0.006, -7.182], [-1.537, 2.688, -7.177], [-4.667, -2.692, -7.174], [-4.674, 2.695, -7.171], [-3.099, 0.002, -7.167], [-3.092, 5.371, -7.162], [-4.662, -2.691, -5.271], [-6.218, 0.004, -5.276], [-3.103, -0.002, -5.266], [-4.667, 2.688, -5.269], [0.001, -0.004, -5.278], [-1.546, 2.69, -5.272], [-3.101, 5.375, -5.264], [-6.211, -3.59, -4.684], [-1.55, 4.48, -4.679], [-4.661, -0.896, -4.689], [-6.215, 1.792, -4.68], [-1.551, -0.898, -4.683], [-3.106, 1.794, -4.689], [-4.661, 4.482, -4.685], [-6.212, -3.586, -2.781], [-1.553, 4.483, -2.781], [-4.659, -0.897, -2.781], [-6.212, 1.793, -2.781], [-1.553, -0.897, -2.781], [-3.106, 1.793, -2.781], [-4.659, 4.483, -2.781], [-4.659, -2.69, -2.193], [-6.212, 0.0, -2.193], [-3.106, 0.0, -2.193], [-4.659, 2.69, -2.193], [0.0, 0.0, -2.193], [-1.553, 2.69, -2.193], [-3.106, 5.38, -2.193], [-4.659, -2.69, -0.294], [-6.212, 0.0, -0.294], [-3.106, 0.0, -0.294], [-4.659, 2.69, -0.294], [0.0, 0.0, -0.294], [-1.553, 2.69, -0.294], [-3.106, 5.38, -0.294], [-6.212, -3.586, 0.294], [-1.553, 4.483, 0.294], [-4.659, -0.897, 0.294], [-6.212, 1.793, 0.294], [-1.553, -0.897, 0.294], [-3.106, 1.793, 0.294], [-4.659, 4.483, 0.294], [-6.212, -3.586, 2.193], [-1.553, 4.483, 2.193], [-4.659, -0.897, 2.193], [-6.212, 1.793, 2.193], [-1.553, -0.897, 2.193], [-3.106, 1.793, 2.193], [-4.659, 4.483, 2.193], [-4.659, -2.69, 2.781], [-6.212, 0.0, 2.781], [-3.106, 0.0, 2.781], [-4.659, 2.69, 2.781], [0.0, 0.0, 2.781], [-1.553, 2.69, 2.781], [-3.106, 5.38, 2.781], [-4.664, -2.686, 4.692], [-6.207, 0.005, 4.694], [-3.11, -0.002, 4.697], [-4.664, 2.689, 4.693], [0.006, 0.005, 4.696], [-1.549, 2.684, 4.691], [-3.109, 5.376, 4.706], [-6.208, -3.584, 5.27], [-1.542, 4.478, 5.244], [-4.663, -0.9, 5.266], [-6.213, 1.795, 5.271], [-1.547, -0.887, 5.245], [-3.109, 1.797, 5.248], [-4.676, 4.479, 5.255], [-1.532, 4.474, 7.154], [-1.54, -0.882, 7.162], [-3.111, 1.799, 7.16], [-4.684, 4.476, 7.18], [-4.666, -0.905, 7.2], [-6.215, 1.798, 7.209], [-6.203, -3.576, 7.208], [-3.101, 5.37, 7.626], [-3.105, 0.007, 7.697], [-1.564, 2.689, 7.729], [-4.65, 2.685, 7.752], [-6.217, 0.002, 7.751], [-0.001, 0.018, 7.753], [-4.657, -2.686, 7.787], [-3.095, 5.351, 9.5], [-3.09, -0.015, 9.6], [-1.592, 2.697, 9.65], [-4.636, 2.67, 9.701], [-6.231, 0.021, 9.712], [-0.029, 0.037, 9.736], [-4.641, -2.678, 9.818], [-1.576, -0.967, 10.102], [-1.573, 4.483, 10.205], [-6.233, 1.829, 10.259], [-4.582, 4.467, 10.226], [-4.646, -0.824, 10.274], [-3.092, 1.737, 10.299], [-6.266, -3.527, 10.324], [-2.987, 5.345, 12.229], [-4.106, 0.427, 12.573], [-0.978, 2.968, 12.639], [-5.733, 2.334, 12.747], [-4.27, -2.626, 13.076], [-1.043, 0.079, 13.1], [-3.359, 2.74, 14.698], [-6.556, -0.037, 14.714], [-3.396, 5.826, 14.84], [-6.472, 3.081, 15.014], [-3.504, -0.297, 15.036], [-6.56, -3.059, 15.099], [-1.055, -0.046, 16.991], [-4.122, -2.711, 16.983], [-5.443, 1.914, 16.965], [-2.439, 4.714, 16.936], [-6.55, -3.081, 18.909], [-3.451, -0.388, 18.922], [-6.468, 3.099, 19.018], [-3.368, 5.794, 19.052], [-3.38, 2.687, 19.131], [-6.502, -0.017, 19.127], [-1.064, -0.006, 21.158], [-4.171, -2.697, 21.159], [-1.045, 3.114, 21.201], [-4.159, 0.426, 21.202], [-2.678, 4.999, 21.343], [-5.79, 2.31, 21.309], [-3.37, 2.651, 23.271], [-6.472, -0.037, 23.286], [-6.36, -3.314, 23.318], [-3.251, -0.62, 23.325], [-2.668, 4.967, 25.219], [-5.74, 2.27, 25.171], [-1.084, 3.136, 25.402], [-4.151, 0.44, 25.45], [-4.153, -2.722, 25.438], [-1.033, -0.05, 25.442]]}, "structure_relaxed_in_r2scan": {"lattice_angstrom": [[-1.553, 8.069, 0.0], [-6.212, -5.38, 0.0], [1.249, -1.236, 40.721]], "species": ["Ge", "Ge", "Ge", "Ge", "Yb", "Yb", "Yb", "Yb", "N", "N", "N", "N", "N", "N", "N", "Al", "Al", "Al", "Al", "Al", "Al", "Al", "N", "N", "N", "N", "N", "N", "N", "Al", "Al", "Al", "Al", "Al", "Al", "Al", "N", "N", "N", "N", "N", "N", "N", "Al", "Al", "Al", "Al", "Al", "Al", "Al", "N", "N", "N", "N", "N", "N", "N", "Al", "Al", "Al", "Al", "Al", "Al", "Al", "N", "N", "N", "N", "N", "N", "N", "Al", "Al", "Al", "Al", "Al", "Al", "Al", "N", "N", "N", "N", "N", "N", "N", "Al", "Al", "Al", "Al", "Al", "Al", "Al", "N", "N", "N", "N", "N", "N", "N", "Al", "Al", "Al", "Al", "Al", "Al", "Al", "N", "N", "N", "N", "N", "N", "N", "Al", "Al", "Al", "Al", "Al", "Al", "Al", "N", "N", "N", "N", "N", "N", "N", "Al", "Al", "Al", "Al", "Al", "Al", "Al", "Ge", "Ge", "Ge", "Ge", "Yb", "Yb", "Yb", "Yb", "Ge", "Ge", "Ge", "Ge", "Yb", "Yb", "Ge", "Ge", "Ge", "Ge", "Ge", "Ge", "Yb", "Yb", "Yb", "Yb", "Ge", "Ge", "Ge", "Ge", "Yb", "Yb", "Ge", "Ge", "Ge", "Ge", "Ge", "Ge", "Yb", "Yb"], "cartesian_positions_angstrom": [[-6.022, -3.906, -13.87], [-2.95, -1.238, -13.765], [-1.618, 3.421, -13.735], [-4.606, 0.766, -13.634], [-4.522, 3.693, -12.486], [-1.604, 6.262, -12.126], [-5.503, -1.618, -12.054], [-1.942, 0.997, -11.939], [-1.621, 8.005, -10.377], [-6.238, -0.033, -10.354], [-3.082, 5.365, -10.331], [-1.543, 2.616, -10.261], [-4.66, -2.645, -10.204], [-4.668, 2.769, -10.281], [-3.11, 0.055, -10.162], [-6.199, 1.807, -9.754], [-1.569, 4.415, -9.701], [-6.186, -3.64, -9.683], [-1.596, -0.938, -9.638], [-4.652, 4.543, -9.649], [-4.634, -0.831, -9.581], [-3.17, 1.857, -9.593], [-6.218, 1.792, -7.808], [-1.553, 4.472, -7.773], [-6.209, -3.611, -7.762], [-1.556, -0.911, -7.736], [-4.656, 4.499, -7.74], [-4.673, -0.88, -7.708], [-3.121, 1.814, -7.708], [-7.763, 2.676, -7.184], [-6.233, 0.012, -7.182], [-1.544, 2.685, -7.182], [-4.668, -2.69, -7.182], [-4.682, 2.703, -7.176], [-3.104, 0.009, -7.168], [-3.099, 5.368, -7.166], [-4.664, -2.689, -5.268], [-6.22, 0.007, -5.27], [-3.104, 0.001, -5.26], [-4.671, 2.691, -5.266], [0.001, -0.004, -5.272], [-1.549, 2.69, -5.269], [-3.104, 5.375, -5.26], [-6.212, -3.589, -4.69], [-1.552, 4.481, -4.685], [-4.663, -0.894, -4.694], [-6.216, 1.794, -4.682], [-1.553, -0.899, -4.688], [-3.108, 1.797, -4.694], [-4.664, 4.485, -4.689], [-6.212, -3.586, -2.781], [-1.553, 4.483, -2.781], [-4.659, -0.897, -2.781], [-6.212, 1.793, -2.781], [-1.553, -0.897, -2.781], [-3.106, 1.793, -2.781], [-4.659, 4.483, -2.781], [-4.659, -2.69, -2.193], [-6.212, 0.0, -2.193], [-3.106, 0.0, -2.193], [-4.659, 2.69, -2.193], [0.0, 0.0, -2.193], [-1.553, 2.69, -2.193], [-3.106, 5.38, -2.193], [-4.659, -2.69, -0.294], [-6.212, 0.0, -0.294], [-3.106, 0.0, -0.294], [-4.659, 2.69, -0.294], [0.0, 0.0, -0.294], [-1.553, 2.69, -0.294], [-3.106, 5.38, -0.294], [-6.212, -3.586, 0.294], [-1.553, 4.483, 0.294], [-4.659, -0.897, 0.294], [-6.212, 1.793, 0.294], [-1.553, -0.897, 0.294], [-3.106, 1.793, 0.294], [-4.659, 4.483, 0.294], [-6.212, -3.586, 2.193], [-1.553, 4.483, 2.193], [-4.659, -0.897, 2.193], [-6.212, 1.793, 2.193], [-1.553, -0.897, 2.193], [-3.106, 1.793, 2.193], [-4.659, 4.483, 2.193], [-4.659, -2.69, 2.781], [-6.212, 0.0, 2.781], [-3.106, 0.0, 2.781], [-4.659, 2.69, 2.781], [0.0, 0.0, 2.781], [-1.553, 2.69, 2.781], [-3.106, 5.38, 2.781], [-4.665, -2.682, 4.688], [-6.208, 0.009, 4.69], [-3.112, 0.004, 4.69], [-4.664, 2.693, 4.689], [0.007, 0.011, 4.691], [-1.549, 2.689, 4.687], [-3.109, 5.382, 4.694], [-6.208, -3.578, 5.298], [-1.543, 4.483, 5.268], [-4.664, -0.895, 5.292], [-6.213, 1.799, 5.296], [-1.549, -0.882, 5.265], [-3.108, 1.802, 5.274], [-4.674, 4.486, 5.276], [-1.536, 4.485, 7.161], [-1.544, -0.872, 7.159], [-3.108, 1.807, 7.176], [-4.685, 4.487, 7.18], [-4.667, -0.894, 7.212], [-6.217, 1.805, 7.218], [-6.206, -3.567, 7.22], [-3.104, 5.384, 7.683], [-3.102, 0.011, 7.754], [-1.562, 2.705, 7.788], [-4.651, 2.699, 7.795], [-6.221, 0.008, 7.81], [-0.008, 0.022, 7.806], [-4.656, -2.678, 7.843], [-3.101, 5.372, 9.526], [-3.089, -0.002, 9.641], [-1.586, 2.713, 9.694], [-4.634, 2.692, 9.713], [-6.233, 0.026, 9.738], [-0.028, 0.041, 9.741], [-4.644, -2.668, 9.826], [-1.574, -0.96, 10.221], [-1.595, 4.511, 10.308], [-6.23, 1.838, 10.316], [-4.576, 4.49, 10.312], [-4.649, -0.816, 10.358], [-3.099, 1.754, 10.329], [-6.258, -3.532, 10.403], [-3.014, 5.41, 12.308], [-4.145, 0.396, 12.652], [-0.907, 2.88, 12.711], [-5.781, 2.35, 12.745], [-4.283, -2.639, 13.204], [-1.117, 0.081, 13.263], [-3.398, 2.734, 14.579], [-6.597, -0.025, 14.626], [-3.403, 5.782, 14.852], [-6.486, 3.062, 15.004], [-3.6, -0.258, 15.154], [-6.617, -3.024, 15.211], [-1.009, -0.153, 16.909], [-4.062, -2.822, 16.894], [-5.316, 1.751, 16.829], [-2.234, 4.424, 16.827], [-6.615, -3.041, 18.552], [-3.476, -0.389, 18.595], [-6.469, 3.058, 18.826], [-3.344, 5.716, 18.835], [-3.422, 2.67, 18.989], [-6.516, -0.01, 18.978], [-1.091, -0.014, 20.754], [-4.192, -2.696, 20.762], [-1.062, 3.091, 20.897], [-4.183, 0.416, 20.898], [-2.72, 5.033, 21.21], [-5.847, 2.359, 21.208], [-3.312, 2.562, 22.884], [-6.416, -0.132, 22.902], [-6.27, -3.44, 22.914], [-3.183, -0.72, 22.918], [-2.724, 4.984, 24.582], [-5.8, 2.307, 24.524], [-1.076, 3.108, 24.876], [-4.167, 0.402, 24.938], [-4.146, -2.738, 24.988], [-1.037, -0.096, 24.986]]}}], "notes_on_the_results": {"notes": ["the relaxation of cell 2 stopped before it had settled, so those values aren't a fully relaxed interface's", "the search could add or remove atoms at the chemical potentials given, as if from a reservoir, and the interface energy includes what that gained; had the two crystals been their only source, with pure elements left over, the same cells would give 1.83 J/m², or less if those elements reacted in turn", "the learned potential has this contact's own cell up to 6% from r²SCAN's, so its choice of cells is less sure"]}, "run_times": ["structure search with the learned potential PET-MAD, 2 runs (172 to 183 atoms): 818 to 890 s each on 16 vCPUs (AMD EPYC).", "r²SCAN relaxation in our DFT code, 2 runs (172 to 183 atoms): 2,951 to 4,221 s each on 16 vCPUs (AMD EPYC).", "r²SCAN single point in our DFT code, 2 runs (172 to 183 atoms): 1,870 to 2,103 s each on 16 vCPUs (AMD EPYC).", "r²SCAN relaxation of the bulk contact, strained and unstrained, in our DFT code, 2 runs (8 atoms): 334 to 765 s each on 4 vCPUs (Intel Xeon)."]}